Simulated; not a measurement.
{"formula": "YTiSi2O7", "space_group": "C2", "property": "infrared spectrum", "method": {"name": "r²SCAN+U (U = 1.4 eV on Ti), from the harmonic vibrations at Γ and the Born charges, with those charges from Berry phases, and with the electronic permittivity in HSE06", "program": "dft", "known_error": "In our tests of r²SCAN on 200 measured infrared and Raman lines of 41 crystals, half of the frequencies were within 1.6% and nine in ten within 7%, soft ones worst, but no intensity was compared with a measurement; none of those tests was on a magnet."}, "notes": ["In our tests HSE06's electronic permittivity was 5% below the measured one in MnO, and 7 to 25% below PBEsol+U's in four oxides.", "By symmetry, the optical modes are 14A + 16B, seen in both Raman and infrared spectra.", "Only a few kinds of bond are examined in naming a mode's motion, so it may also stretch others.", "The lines are at their harmonic, transverse frequencies. Stability away from Γ wasn't calculated. Intensities are areas, averaged over directions and for a mole of the formula as it's written. A relative one has the largest as 100. Brackets give the direction of the field that is absorbed. Only the main shares of the kinetic energy are given.", "The remaining notes are on the crystal's structure and ground state.", "r²SCAN+U can choose the wrong magnetic order, or give one to a crystal that really has none.", "A U can give moments to a compound with one d electron that really has none, as it does the metal SrVO₃, and VO₂, whose ions really pair."], "caution": "Some of these results are doubtful; see the notes after them.", "structure": {"cell": {"a": 6.653, "b": 8.604, "c": 4.641, "beta": 100.57}, "sites": [["Y", "2a", 0, 0, 0], ["Ti", "2a", 0, 0.614, 0], ["Si", "4c", 0.2206, 0.293, 0.4142], ["O", "2b", 0, 0.2433, 0.5], ["O", "4c", 0.1187, 0.8003, 0.2797], ["O", "4c", 0.2104, 0.453, 0.228], ["O", "4c", 0.2354, 0.6463, 0.791]], "relaxed_in": "r²SCAN+U (U = 1.4 eV on Ti)", "starting_structure": "a calculated one from the Alexandria database"}, "values": {"infrared_active_lines": 30, "strongest_line_cm-1": 875, "its_intensity_km_per_mol": 1671, "total_intensity_km_per_mol": 10215, "highest_polar_longitudinal_frequency_cm-1": 1107, "lines": [{"frequency_cm-1": 125, "symmetry": "B (⊥ b)", "relative_intensity": 4, "raman_active": true, "kinetic_energy": "Y 62%, Ti 22%"}, {"frequency_cm-1": 173, "symmetry": "B (⊥ b)", "relative_intensity": 0, "raman_active": true, "kinetic_energy": "O 88%", "motion": "bends Si₂O₇ groups"}, {"frequency_cm-1": 175, "symmetry": "A (∥ b)", "relative_intensity": 8, "raman_active": true, "kinetic_energy": "O 55%, Y 37%"}, {"frequency_cm-1": 194, "symmetry": "A (∥ b)", "relative_intensity": 0, "raman_active": true, "kinetic_energy": "O 78%", "motion": "bends Si₂O₇ groups"}, {"frequency_cm-1": 201, "symmetry": "B (⊥ b)", "relative_intensity": 7, "raman_active": true, "kinetic_energy": "O 50%, Y 30%, Si 19%"}, {"frequency_cm-1": 217, "symmetry": "B (⊥ b)", "relative_intensity": 6, "raman_active": true, "kinetic_energy": "O 62%, Y 27%"}, {"frequency_cm-1": 252, "symmetry": "A (∥ b)", "relative_intensity": 0, "raman_active": true, "kinetic_energy": "O 75%", "motion": "bends Si₂O₇ groups"}, {"frequency_cm-1": 277, "symmetry": "B (⊥ b)", "relative_intensity": 49, "raman_active": true, "kinetic_energy": "O 49%, Ti 46%"}, {"frequency_cm-1": 289, "symmetry": "A (∥ b)", "relative_intensity": 4, "raman_active": true, "kinetic_energy": "O 57%, Ti 29%"}, {"frequency_cm-1": 320, "symmetry": "B (⊥ b)", "relative_intensity": 20, "raman_active": true, "kinetic_energy": "Ti 57%, O 25%, Si 18%"}, {"frequency_cm-1": 339, "symmetry": "A (∥ b)", "relative_intensity": 35, "raman_active": true, "kinetic_energy": "O 55%, Ti 26%"}, {"frequency_cm-1": 379, "symmetry": "B (⊥ b)", "relative_intensity": 16, "raman_active": true, "kinetic_energy": "O 88%", "motion": "bends Si₂O₇ groups"}, {"frequency_cm-1": 383, "symmetry": "B (⊥ b)", "relative_intensity": 6, "raman_active": true, "kinetic_energy": "O 79%"}, {"frequency_cm-1": 384, "symmetry": "A (∥ b)", "relative_intensity": 4, "raman_active": true, "kinetic_energy": "O 92%", "motion": "bends Si₂O₇ groups"}, {"frequency_cm-1": 396, "symmetry": "B (⊥ b)", "relative_intensity": 1, "raman_active": true, "kinetic_energy": "O 78%", "motion": "bends Si₂O₇ groups"}, {"frequency_cm-1": 441, "symmetry": "A (∥ b)", "relative_intensity": 5, "raman_active": true, "kinetic_energy": "O 91%", "motion": "bends Si₂O₇ groups"}, {"frequency_cm-1": 477, "symmetry": "B (⊥ b)", "relative_intensity": 39, "raman_active": true, "kinetic_energy": "O 59%, Si 29%", "motion": "bends Si₂O₇ groups"}, {"frequency_cm-1": 478, "symmetry": "A (∥ b)", "relative_intensity": 0, "raman_active": true, "kinetic_energy": "O 53%, Si 43%", "motion": "bends Si₂O₇ groups"}, {"frequency_cm-1": 504, "symmetry": "B (⊥ b)", "relative_intensity": 7, "raman_active": true, "kinetic_energy": "O 73%, Si 22%", "motion": "bends Si₂O₇ groups"}, {"frequency_cm-1": 519, "symmetry": "A (∥ b)", "relative_intensity": 12, "raman_active": true, "kinetic_energy": "O 70%, Si 28%", "motion": "bends Si₂O₇ groups"}, {"frequency_cm-1": 565, "symmetry": "B (⊥ b)", "relative_intensity": 44, "raman_active": true, "kinetic_energy": "O 68%, Si 21%", "motion": "bends Si₂O₇ groups"}, {"frequency_cm-1": 576, "symmetry": "A (∥ b)", "relative_intensity": 7, "raman_active": true, "kinetic_energy": "O 89%", "motion": "bends Si₂O₇ groups"}, {"frequency_cm-1": 665, "symmetry": "A (∥ b)", "relative_intensity": 0, "raman_active": true, "kinetic_energy": "Si 54%, O 45%", "motion": "stretches Si–O symmetrically"}, {"frequency_cm-1": 840, "symmetry": "B (⊥ b)", "relative_intensity": 54, "raman_active": true, "kinetic_energy": "O 84%, Si 16%", "motion": "stretches Si–O"}, {"frequency_cm-1": 875, "symmetry": "A (∥ b)", "relative_intensity": 100, "raman_active": true, "kinetic_energy": "O 61%, Si 39%", "motion": "stretches Si–O antisymmetrically"}, {"frequency_cm-1": 920, "symmetry": "B (⊥ b)", "relative_intensity": 39, "raman_active": true, "kinetic_energy": "O 65%, Si 35%", "motion": "stretches Si–O antisymmetrically"}, {"frequency_cm-1": 931, "symmetry": "B (⊥ b)", "relative_intensity": 89, "raman_active": true, "kinetic_energy": "O 58%, Si 42%", "motion": "stretches Si–O antisymmetrically"}, {"frequency_cm-1": 938, "symmetry": "A (∥ b)", "relative_intensity": 15, "raman_active": true, "kinetic_energy": "O 75%, Si 25%", "motion": "stretches Si–O"}, {"frequency_cm-1": 960, "symmetry": "A (∥ b)", "relative_intensity": 0, "raman_active": true, "kinetic_energy": "O 66%, Si 34%", "motion": "stretches Si–O"}, {"frequency_cm-1": 1043, "symmetry": "B (⊥ b)", "relative_intensity": 38, "raman_active": true, "kinetic_energy": "O 87%", "motion": "stretches Si–O antisymmetrically"}]}, "ground_state": {"method": "r²SCAN+U", "program": "dft", "energy_above_hull_meV_per_atom": 0, "magnetic_order": "ferromagnetic", "kind_of_order_is_decided_in_this_method": false}, "notes_on_the_results": {"notes": ["The second strongest line, at 931 cm⁻¹, is 89% as strong as the strongest, so a small error could make them change places.", "The Born charges, as means over directions and each element's atoms, are 3.75 for Y, 3.70 for Ti, 3.57 for Si and −2.09 for O. A line's dipole needn't follow from the mean Born charges, since their principal values run from −3.25 to −1.22 for O.", "The remaining notes are on the crystal's structure and ground state.", "The magnetic order is undecided, since the lowest states are too close to rank with confidence.", "The gap depends on the order: in r²SCAN+U and on the same k-points, another state, with opposed spins and no net moment, has a gap that is 0.08 eV wider."]}, "run_times": {"this_property": ["r²SCAN+U finite-difference Γ-point phonons with their ground state (11 atoms, 120 k-points, spin-polarised): 6.0 min on 16 vCPUs (Intel Xeon).", "r²SCAN+U single point with Berry-phase polarisation, 34 runs (11 atoms, 252 k-points, spin-polarised): 12 to 42 s each on 16 vCPUs (Intel Xeon), summing to 16 min.", "HSE06 single point (11 atoms, 36 k-points, spin-polarised): 68 s on 16 vCPUs (Intel Xeon).", "HSE06 DFPT permittivity and Born charges with their ground state (11 atoms, 36 k-points, further k-points of its own for the field's response, spin-polarised): 3.4 min on 16 vCPUs (Intel Xeon).", "Together these used 7.1 vCPU-hours."]}}